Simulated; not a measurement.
{"formula": "La3YO6", "space_group": "R-3", "property": "point defect", "of": {"defect": "La on Y's site", "site": ["Y", "3b", 0, 0, 0.5]}, "method": {"name": "HSE06 supercell at one k-point, with the atoms held where r²SCAN left them after a search in PBEsol, and corrected for its size", "program": "VASP 6.6.1, with our DFT code for the band gap and the permittivities, and pydefect 0.10.1 for the correction", "known_error": "This sort of defect wasn't checked systematically, but donors' levels deeper than 0.1 eV were 0.3 eV from measured ones on average, and anion vacancies' 0.5 eV."}, "notes": ["VASP then ran HSE06 on five of the defect's structures and on the perfect cell, with the atoms held. Those are the states that were stable in r²SCAN or might become so, with any other spin that lay lowest in PBEsol but that neither of the two could hold, and the hybrid hasn't tested any other charge. The valence-band top is the perfect cell's highest level, moved by r²SCAN's step from its k-point to the true top, and the gap of 5.4 eV is HSE06's by our DFT code.", "An electron that might trap itself beside it wasn't sought.", "The remaining notes are on the crystal's structure and ground state.", "The gap in r²SCAN is typically 20 to 30% too narrow, by our tests."], "caution": "Some of these results are doubtful; see the notes after them.", "values": {"stable_charges": null, "transition_levels": null}, "structure": {"cell": {"a": 10.145, "c": 11.787}, "sites": [["La", "18f", 0.0384, 0.2661, 0.2089], ["Y", "3a", 0, 0, 0], ["Y", "3b", 0, 0, 0.5], ["O", "18f", 0.0274, 0.1845, 0.8776], ["O", "18f", 0.0303, 0.2121, 0.4056]], "relaxed_in": "r²SCAN", "starting_structure": "a calculated one from the Alexandria database"}, "ground_state": {"method": "r²SCAN", "program": "our DFT code", "energy_above_hull_meV_per_atom": 4, "magnetic_order": "none"}, "notes_on_the_results": {"notes": ["Charges from +2 to −2 were calculated, in a supercell of 60 atoms whose images lie 10.1 Å apart. There, at one mean-value k-point, away from Γ, VASP relaxed 18 defect structures with PBEsol, and then, with r²SCAN, the best at each charge that the defect held. A relaxation stops, often at its first step in the second functional, once it is predicted to gain under 4 meV more in the first or 8 meV in the second, and that gain is counted. One that runs out of steps may have up to 50 meV left. The size correction (after Kumagai and Oba) uses a static permittivity of 14.9 to 16.6 by axis. Of two sites it is on the one that is lowest at a charge of 0, by 0.41 eV in PBEsol. Its other charges were started only there, and on another site its levels may differ.", "Its levels in HSE06 aren't settled, since the study in r²SCAN, with self-interaction taken out, traps a hole on it, and the hybrid binds it less than that study does, and by under 0.6 eV if at all, on a structure from that study.", "Counting from the valence-band top, the study from r²SCAN's energies, in the same gap, has (+1/0) at 0.45 eV; (0/−1) at 4.94 eV; (−1/−2) at 5.34 eV. That study's energy at a charge of +1 isn't plain r²SCAN's, whose self-interaction tends to spread a carrier. The trapped hole's energy is taken from its orbital, as calculated in the same structure without that carrier. Not all of that study's levels are settled.", "These further numbers aren't settled. By HSE06's own states, at +2, +1, 0, −1 and −2, the metastable (+1/0) lies 0.10 eV above the valence-band top, (+2/0) lies 0.18 eV above the valence-band top and (0/−1) lies 0.33 eV below the conduction-band bottom.", "The remaining notes are on the crystal's structure and ground state.", "Learned potentials relaxed some other structures of this formula and put them higher, and DFT didn't calculate them, so one may still be lower."]}, "run_times": {"this_property": ["Our DFT code, r²SCAN single point (20 atoms, 32 k-points): 11 s on 4 vCPUs (Intel Xeon 6975P-C).", "Our DFT code, HSE06 single point with band energies (20 atoms, 3×3×3 k-mesh, bands at 1 k-point): 72 s on 16 vCPUs (AMD EPYC).", "Our DFT code, r²SCAN single point with band energies (20 atoms, 54 k-points, bands at 4 k-points): 6 s on 16 vCPUs (AMD EPYC).", "Our DFT code, r²SCAN DFPT Γ-point phonons, permittivity and Born charges with their ground state (20 atoms, 32 k-points, further k-points of its own for the field's response): 32 s on 16 vCPUs (AMD EPYC).", "pydefect, finite-size charge corrections, 25 runs: 2 to 5 s each on 4 vCPUs (AMD EPYC), summing to 63 s.", "Its runs, timed or not, include those on the perfect crystal, and the semilocal search for the defect's structures."]}}